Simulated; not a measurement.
{"formula": "La3Sc2S7", "space_group": "C2/m", "property": "optical response and colour of a metal", "method": {"name": "r²SCAN", "program": "dft", "known_error": "In our tests on 21 metals, its reflectance near 633 nm missed the measured one by 4 percentage points in the median, but by 19 to 28 in copper, TiN and AuAl₂, and in an earlier test by 38 in VN."}, "notes": ["The spectrum is that of independent particles, without local fields or spin–orbit coupling. The free electrons' damping isn't calculated, but taken as 0.1 eV. The transitions between bands are smeared by 0.1 eV, and their lifetimes, which would smooth peaks and dips, are left out.", "A reflectance is a flat surface's at normal incidence, and the colour is that of its mirror reflection in daylight. They and ε are means over polarisations. The film is free-standing and has that mean ε, and the sunlight is AM1.5G. The sphere is far smaller than the wavelength, and a value for a range is a mean over photon energy.", "r²SCAN misplaces the f levels of La, so the transitions from or to them are unreliable.", "The lowest plasmon is taken as the first energy at which ε₁ rises through zero with an ε₂ under 2, or under 5 if that zero is sharp. The strongest peak of energy loss can lie far higher."], "caution": "The crystal's structure or ground state is in some doubt; see the notes after the results.", "structure": {"cell": {"a": 12.68, "b": 3.917, "c": 11.83, "beta": 106.41}, "sites": [["La", "2a", 0, 0, 0], ["La", "4i", 0.3088, 0, 0.2177], ["Sc", "4i", 0.112, 0, 0.4338], ["S", "2d", 0, 0.5, 0.5], ["S", "4i", 0.0231, 0, 0.768], ["S", "4i", 0.2686, 0, 0.6283], ["S", "4i", 0.332, 0, 0.9389]], "relaxed_in": "r²SCAN", "starting_structure": "a guess, made by putting other elements into another crystal's structure, and relaxing or resizing it with learned potentials"}, "values": {"unscreened_plasma_energy_of_free_electrons_eV": 1.87, "least_unscreened_plasma_energy_over_polarisations_eV": 0.7, "polarisation_of_plasmon_and_onset": "in the direction in which the crystal conducts best", "lowest_plasmon_eV": 1.04, "interband_onset_eV": 2.61, "width_of_clear_window_above_plasmon_eV": 1.57, "reflectance_percent": {"450 nm": 25, "550 nm": 20, "633 nm": 17, "650 nm": 17}, "permittivity_at_633_nm": {"ε1": 5.9, "ε2": 0.41}, "interband_ε2": {"0.5 eV": 3.9, "0.75 eV": 5.2, "1 eV": 4.5, "1.25 eV": 3.1, "1.5 eV": 0.91, "2 eV": 0.35, "3 eV": 1.6, "5 eV": 8.3}, "colour_CIELAB": {"L*": 52, "a*": -1, "b*": -8, "C*": 8}, "sunlight_absorbed_by_an_opaque_piece_percent": 77, "daylight_through_a_10_nm_film_percent": 86, "width_of_hyperbolic_range_eV": 0.4, "absorption_of_a_small_sphere_in_water_um2_per_um3": {"400 to 700 nm": 1.4, "700 to 1350 nm": 6.0}, "mean_interband_ε2_from_800_to_2500_nm": 3.6}, "ground_state": {"method": "r²SCAN", "program": "dft", "energy_above_hull_meV_per_atom": 39, "magnetic_order": "none"}, "notes_on_the_results": {"notes": ["The free electrons' plasma energy is 1.87 eV (2.8 along b, 1.4 at 4° from a and 0.7 nearly perpendicular to the ab plane). The plasmon is given for light polarised in the direction in which the crystal conducts best. With the transitions between bands, the lowest plasmon lies at 1.04 eV, where that polarisation's ε₁ rises through zero and ε₂, with the free electrons' part, is 1.5.", "Up to 8 eV, the mean ε₂ of the transitions between bands has local peaks of 5.2 at 0.8 eV and 9.0 at 4.1 eV. For light polarised in the direction in which the crystal conducts best, the ε₂ of the transitions between bands first reaches 1 at 2.61 eV. It stays under 1 from the plasmon up to 2.61 eV, which is a clear window of 1.57 eV.", "At 633 nm, depending on the polarisation, the reflectance runs from 15 to 21%, a contrast of 6 points.", "Between 0.5 and 5 eV, a small sphere of it in water absorbs with its most prominent peak at 0.85 eV, where its cross-section for each volume is 18 μm² per μm³ and ε is −3.4 + 2.1i for the polarisation that absorbs most. By 5 eV that cross-section has risen further, to 33. The sphere's plasmon needs ε₁ near −3.5 and a small ε₂.", "From 0.39 eV to 0.79 eV the crystal is hyperbolic: ε₁ is negative for one polarisation and positive for another, and in both larger in size than ε₂. The loss matters least at 0.48 eV, where ε is −26 + 7.1i along b and 9.2 + 3.4i at 47° from c. Its lower end is set by the positive ε₁, and just beyond it ε is 6.2 + 7.2i at 28° from c. Its upper end is set by the positive ε₁, and just beyond it ε is 10 + 10i at 8° from a.", "The remaining notes are on the crystal's structure and ground state.", "Another structure of this formula, one built by analogy with a form of Ho₃Sc₂S₇, in space group Cm, lies 22 meV per atom below the crystal."]}, "run_times": {"this_property": ["r²SCAN single point with independent-particle optics (12 atoms, 225 k-points, 175 bands, k·p interpolation between the k-points): 43 s on 16 vCPUs (AMD EPYC)."]}}